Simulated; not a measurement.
{"film": "amorphous In–Ga–Zn oxide (In:Ga:Zn = 2:1:1)", "defect": "one added H", "method": "Plane-wave PAW DFT in VASP 6.6.1, with the potentials In_d, Ga_d_GW, Zn, O and H, at 450 eV, in a periodic amorphous cell of about 72 metal atoms, made self-consistent at the one k-point (¼, ¼, ¼). Each run begins with a rough one in PBEsol, which in a charged cell gives a BRMIX warning, as it starts from neutral atoms. Every run is a single point at a structure that r²SCAN relaxed in our DFT code, in a cell that a learned potential had quenched. A defect's structure is a minimum from a search about one site. It needn't be the lowest there, nor its charge the stable one. The cell has one defect for about 100 O, and a uniform background cancels any charge. Its O are matched to the perfect film's by the least movement, which also names any vacant site, and a distance from the defect is from the nearest of that site and its H. r²SCAN and LAK are meta-GGAs, and HSE06 is a screened hybrid. A shift is a core electron's binding energy, as XPS sees it, less its element's mean in the perfect cell. An initial-state shift has no hole, and is that of the depth of r²SCAN's 1s level, for the metals too. A shift with the hole comes from the cost in total energy of taking an electron from one atom's O 1s, In 3d, Ga 2p or Zn 2p shell and out of the cell, while the valence electrons relax, without spin, and the atoms and the other core electrons are held. That cost less the 1s level's depth is set against its mean over eight O, or two atoms of that metal, drawn at random from the perfect cell, and the difference is added to the initial-state shift. A defect's cell is aligned with the perfect one on the levels of the half of the atoms that lie furthest from the defect. The atoms described are any hydroxyl's O, the nearest metal to any H on metal and, where electrons are trapped, the nearby metal or pair of metals whose spheres gain most s electrons in r²SCAN. Beside an H, those must also match the metals that hold the electrons in our DFT code. If that leaves no O or no metal, the most changed one is added, which is that within 4 Å whose 1s level the defect moves most, up or down. In, Ga and Zn count as bonded to O within 2.65, 2.35 and 2.5 Å, and to H within 2.45, 2.2 and 2.25, and H to O within 1.3.", "film's_making": "The film is modelled by 8 cubic, periodic and stoichiometric cells of 171 atoms, with no surface and no hydrogen of their own. A learned potential cooled each from a melt, at 10 K/ps from 1,900 to 700 K, at no pressure. r²SCAN relaxed the cells to zero pressure, though a cube keeps a shear stress of about 1 GPa, and aged them: it put a vacancy (neutral, and +2) or a proton at each O, or a hydride beside each metal atom, relaxed, undid that and relaxed again, and kept any form that was over 0.04 eV lower with no O–O or metal–metal bond. A wider search can still find lower ones. A sputtered or ALD film isn't made so, and its structure may differ.", "known_errors": "An initial-state shift can have the wrong sign beside a defect: in our first 450 or so defects, r²SCAN's hole added 0.4 to 1.0 eV at a hydroxyl, and took 0.3 to 1.0 eV from a metal with trapped electrons, 0.2 ± 0.1 from a hydride's metal and 0.1 ± 0.2 from an O beside a vacancy. Beside a charged defect that was alone, with no free carriers, the shifts would be roughly 0.2 eV higher for each positive charge and lower for each negative one, which can be 100% of them, and that isn't added. The few drawn atoms leave the zero of the shifts with a hole unsure by about 0.04 eV, or 8% of a shift of 0.5 eV. In five defects' cells, a cutoff of 600 eV or four k-points moved r²SCAN's shifts by at most 0.01 eV, or 2% of their mean size. Between gases, such shifts were within about 5% of those of PySCF with all electrons, though each metal had only two or three gases. No larger cell was tried, and no second code has repeated a film.", "lab_check": "Against hydroxyls' measured O 1s shifts in eight crystalline hydroxides and oxyhydroxides, r²SCAN's were 14% (0.16 eV) off on average, mostly too small, which passes our bar of 25%. LAK's and HSE06's were 12% off. In amorphous InGaZnO₄, ZnGa₂O₄ and ZnAl₂O₄, seven separations of O 1s from a metal's line, less the same in that metal's own oxide, were 92% (0.23 eV) off in r²SCAN, which misses that bar, though the sources themselves scatter by 0.1 to 0.3 eV. The shifts of metal–metal bonds in GaSe and InSe had the right sign and were 33% too small, but are too few for a test. No shift at a vacancy or a hydride was checked.", "series": "XPS shifts: added H atoms in amorphous In–Ga–Zn oxide (In:Ga:Zn = 2:1:1)", "cell": {"name": "cell 2, site 152", "atoms_with_no_defect": "In36 Ga18 Zn18 O99", "side_Å": 13.01, "film's_density_g/cm³": 6.1}, "charge": "−1", "hydrogen_is": "H on metal", "atoms_within_4_Å_of_the_defect_or_described_below,_by_their_numbers_in_this_cell,_xyz_in_Å": "H 171: 0.00 0.00 0.00; Ga 40: -0.79 -1.38 -0.21; In 28: -1.02 1.50 1.12; O 121: -2.44 0.64 -0.21; O 124: 0.09 0.49 2.54; O 89: 0.67 -2.49 0.13; O 74: -0.09 2.69 -0.47; O 88: -1.26 -1.49 -2.04; Ga 43: 2.00 -1.79 1.16; O 168: -2.22 -1.77 0.85; O 105: 0.47 0.95 -3.02; O 152: 2.73 -0.24 1.77; O 140: 3.00 0.76 -1.06; Ga 45: -0.53 2.32 -2.25; Ga 49: 3.45 1.09 0.66; In 26: 0.35 -1.17 -3.48; Zn 61: -1.26 -0.60 3.43; O 77: -2.59 0.70 2.64; O 128: 2.52 2.54 1.39; In 14: -2.92 -0.21 -2.49; Zn 66: 2.33 1.44 -2.79; In 16: 1.90 0.96 3.31; O 138: -2.33 1.95 -2.52; O 99: 2.21 -1.98 -2.63", "about_this_form": ["This form came from a search for H on metal, which usually isn't the lowest at this charge: in r²SCAN a hydroxyl beside a metal–metal bond is often lower.", "The film doesn't go back once this defect is undone, so its changes include a lasting rearrangement."], "atoms": [{"line": "O 1s of atom 124", "is": "the most changed O within 4 Å", "neighbours_(and_how_many_O_each_metal_has)": "Zn at 1.95 Å (4 O), In at 2.03 Å (6 O), In at 2.06 Å (5 O)", "from_the_defect_Å": 2.58, "in_the_perfect_film": "Zn at 1.98 Å (4 O), In at 2.06 Å (5 O), In at 2.09 Å (6 O)", "moved_from_there_Å": 0.35, "initial-state_shift_in_r²SCAN_eV": -0.47, "of_which_the_change_from_the_perfect_film_eV": -0.43, "shift_with_the_hole_eV": {"r²SCAN": -0.54, "LAK": -0.55, "HSE06": -0.55}}, {"line": "Ga 2p of atom 40", "is": "the nearest metal to an H on metal", "neighbours": "O at 1.83, 1.87 and 1.89 Å; H at 1.60 Å; nearest metal Ga at 3.14 Å", "from_the_defect_Å": 1.6, "in_the_perfect_film": "O at 1.80, 1.81, 1.87 and 1.96 Å; nearest metal In at 3.08 Å", "moved_from_there_Å": 0.85, "initial-state_shift_in_r²SCAN_eV": -0.17, "of_which_the_change_from_the_perfect_film_eV": -0.23, "shift_with_the_hole_eV": {"r²SCAN": -0.32, "LAK": -0.33, "HSE06": -0.35}}], "other_atoms_within_4_Å": {"columns": "the atom (and its neighbours), its distance from the defect in Å, its initial-state shift in r²SCAN, and the change in that from the perfect film, in eV", "rows": ["In 28 (5 O and 1 H, was 5 O) 2.14 0.27 -0.04", "O 121 (In3Ga) 2.54 -0.27 -0.08", "O 89 (InGa2) 2.59 -0.16 -0.06", "O 74 (In2Ga) 2.73 0.27 -0.11", "O 88 (In3Ga, was In2Ga) 2.83 0.40 -0.03", "Ga 43 (4 O) 2.93 0.23 0.02", "O 168 (In2Ga) 2.97 -0.50 -0.32", "O 105 (InGaZn) 3.20 -0.06 -0.02", "O 152 (InGa2) 3.26 0.21 0.02", "O 140 (InGaZn) 3.27 0.12 -0.01", "Ga 45 (4 O) 3.28 -0.14 -0.03", "Ga 49 (4 O) 3.68 0.08 0.01", "In 26 (6 O) 3.69 -0.10 -0.03", "Zn 61 (4 O) 3.70 -0.25 -0.08", "O 77 (In2GaZn) 3.76 -0.07 -0.16", "O 128 (In3Ga) 3.84 0.43 -0.03", "In 14 (6 O) 3.84 0.37 0.02", "Zn 66 (4 O) 3.92 -0.12 0.00", "In 16 (6 O) 3.94 -0.04 -0.09", "O 138 (InGa2Zn) 3.95 0.22 -0.06", "O 99 (In3Ga) 3.96 -0.16 -0.01"]}, "initial-state_shifts_in_r²SCAN_of_the_cell's_99_O": {"mean_change_from_the_perfect_film_of_the_13_within_4_Å_eV": -0.1, "greatest_eV": {"here": 0.99, "at_the_same_sites_in_the_perfect_film": 1.22}, "number_over_+0.8_eV": {"here": 1, "at_the_same_sites_in_the_perfect_film": 1}}, "rough_addition_to_the_shifts_beside_the_defect_if_it_were_alone,_with_no_background_or_free_carriers,_as_a_point_charge_in_the_film's_calculated_static_permittivity_eV": -0.19, "mean_seconds_for_one_hole_on_16_vCPUs,_with_the_last_two_starting_from_r²SCAN's_orbitals": {"the start in PBEsol": 221, "r²SCAN": 434, "LAK": 601, "HSE06": 2834}, "run_times": ["r²SCAN ground state, with core levels and field gradients, in VASP, 2 runs (171 to 172 atoms): 487 to 656 s each on 16 vCPUs (AMD EPYC).", "single points with a core hole in r²SCAN, then LAK, then HSE06, in VASP, 2 runs (172 atoms): 4,043 to 4,142 s each on 16 vCPUs (Intel Xeon).", "LAK ground state, with core levels and field gradients, in VASP (172 atoms): 988 s on 16 vCPUs (AMD EPYC).", "HSE06 ground state, with core levels and field gradients, in VASP (172 atoms): 2,206 s on 16 vCPUs (Intel Xeon)."]}